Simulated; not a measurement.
{"formula": "RbNaMgP2O7", "space_group": "Cmc2_1", "property": "effective masses", "method": {"name": "r²SCAN without spin–orbit coupling or phonons, as the bare bands' conductivity masses, averaged over each edge's carriers at 300 K", "program": "The DFT code and BoltzTraP2 26.3.1", "known_error": "We have no test on bands as narrow as its holes', whose masses depend strongly on the functional, and whose real carriers often hop as small polarons, while in our tests the electrons' masses of 12 semiconductors were 8% off HSE06's."}, "notes": ["A carrier's mass is the harmonic mean over directions.", "The distance to the next band is the least at one k-point, among the states within 0.1 eV of the edge.", "Values are capped at 50 mₑ. A heavier mass is only rough, and the interpolation's noise can make it far too light.", "Coordinates of k are in the reciprocal axes of the conventional cell.", "The remaining notes are on the crystal's structure and ground state.", "A real form can lie above another if it is made at high pressure or temperature. DFT can also misrank two forms, as r²SCAN puts rutile above anatase, and hcp Co above bcc.", "The gap in r²SCAN is typically 20 to 30% too narrow, by our tests."], "values": {"electron_mass_mₑ": 0.57, "electron_masses_by_direction_mₑ": {"along c": 0.54, "along a": 0.58, "along b": 0.59}, "electron_density_of_states_mass_mₑ": 0.56, "effective_density_of_conduction_states_at_300_K_per_cm3": 1.1e+19, "conduction_bottom_at": "Γ", "distance_to_the_next_conduction_band_eV": 1.4, "hole_mass_mₑ": 4.0, "hole_masses_by_direction_mₑ": {"along a": 1.3, "along c": "over 50", "along b": "over 50"}, "hole_density_of_states_mass_mₑ": 11, "effective_density_of_valence_states_at_300_K_per_cm3": 9.6e+20, "valence_top_at": "zone-boundary point k = (0, 1, 0)", "distance_to_the_next_valence_band_eV": 0.0}, "structure": {"cell": {"a": 5.263, "b": 14.444, "c": 9.746}, "sites": [["Rb", "4a", 0, 0.1011, 0], ["Na", "4a", 0, 0.3611, 0.1942], ["Mg", "4a", 0, 0.1874, 0.4302], ["P", "4a", 0, 0.285, 0.7369], ["P", "4a", 0, 0.4445, 0.9092], ["O", "4a", 0, 0.2725, 0.5835], ["O", "4a", 0, 0.3963, 0.7566], ["O", "4a", 0, 0.4538, 0.38], ["O", "8b", 0.2369, 0.409, 0.9828], ["O", "8b", 0.2404, 0.2489, 0.8049]], "relaxed_in": "r²SCAN", "starting_structure": "a calculated one from the Materials Cloud three-dimensional crystals database, as copied in the data set Massive Atomic Diversity"}, "ground_state": {"method": "r²SCAN", "program": "dft", "energy_above_hull_meV_per_atom": 6, "magnetic_order": "none"}, "notes_on_the_results": {"notes": ["Holes, whose edge lies at the zone-boundary point k = (0, 1, 0): 1.34 mₑ along a, 120 along c and 290 along b, with a harmonic mean of 3.95. Their density-of-states mass, with all bands and valleys, is 11.4 mₑ. At the edge's own wavevector, the next band lies 0.03 eV lower. Among the states within 0.1 eV of the edge, that vertical distance falls to zero.", "The remaining notes are on the crystal's structure and ground state.", "The crystal lies 6 meV per atom above another structure of this formula, a measured one (COD 4127085) in space group Pna2_1."]}, "run_times": {"this_property": ["r²SCAN single point with band energies, 5 runs (24 atoms, 45 k-points): from 11 s (bands at 34 k-points) to 51 s (bands at 320 k-points) on 16 vCPUs (AMD EPYC), summing to 2.7 min.", "r²SCAN single point with band energies (24 atoms, 45 k-points, bands at 1 k-point): 19 s on 4 vCPUs (AMD EPYC).", "BoltzTraP2, band interpolation and Boltzmann transport (24 atoms, 5 bands, 366 irreducible k-points): 4 s on 4 vCPUs (Intel Xeon).", "Together these used 45 vCPU-minutes."]}}